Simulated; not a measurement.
{"formula": "EuIrGe3", "space_group": "I4mm", "property": "relaxed structure and ground state", "method": {"name": "revPBE+D3", "program": "dft", "in_general": "The crystal is relaxed with density functional theory in a plane-wave PAW code, using revPBE+D3, with spin. That is revPBE, a GGA functional, with the D3(BJ) correction for dispersion forces. DFT starts from a learned potential's guess (PET-MAD or PET-OMat) where that lies near the starting structure, and from the starting structure too where the guess goes far. A few collinear magnetic orders are tried wherever a moment survives, and the relaxation keeps the starting symmetry unless such an order lowers it. All this is at 0 K, for perfectly ordered crystals, without zero-point energy, spin–orbit coupling or a Hubbard U."}, "notes": ["Eu's 4f electrons are in the valence. Functionals often place such levels poorly, and we haven't tested revPBE+D3 on them."], "structure": {"cell": {"a": 4.372, "c": 10.021}, "sites": [["Eu", "2a", 0, 0, 0], ["Ir", "2a", 0, 0, 0.3488], ["Ge", "2a", 0, 0, 0.5858], ["Ge", "4b", 0, 0.5, 0.2407]], "relaxed_in": "revPBE+D3", "starting_structure": "a calculated one from the Materials Project", "before_relaxation": {"space_group": "I4mm", "cell": {"a": 4.472, "c": 10.135}, "sites": [["Eu", "2a", 0, 0, 0], ["Ir", "2a", 0, 0, 0.3474], ["Ge", "2a", 0, 0, 0.584], ["Ge", "4b", 0, 0.5, 0.2447]]}}, "values": {"volume_Å3_per_atom": 19.15, "density_g_per_cm3": 9.75, "formation_energy_eV_per_atom": -0.657, "band_gap_eV": 0.0, "magnetic_order": "antiferromagnetic", "net_spin_moment_μB_per_formula_unit": 0.0, "largest_atomic_spin_moment_μB": 6.68}, "notes_on_the_results": {"notes": ["Relaxed EuIrGe₃: space group I4mm, 5 atoms in the primitive cell, 19.15 Å³ per atom, 9.75 g/cm³", "Neighbours: Eu has 12 Ge (4 at 3.21, 4 at 3.25 and 4 at 3.40 Å) and 5 Ir (4 at 3.44 and 1 at 3.50 Å). Ir has 5 Ge (1 at 2.37 and 4 at 2.44 Å) and 5 Eu (4 at 3.44 and 1 at 3.50 Å). Ge1 has 1 Ir at 2.37 Å, 4 Ge at 2.68 Å and 4 Eu at 3.21 Å. Ge2 has 2 Ir at 2.44 Å, 2 Ge at 2.68 Å and 4 Eu (2 at 3.25 and 2 at 3.40 Å) [4 more Ge at 3.09 Å].", "Formation energy: −0.657 eV per atom, from bcc Eu (space group Im-3m, antiferromagnetic in revPBE+D3), fcc Ir (space group Fm-3m) and Ge (space group Fd-3m).", "Magnetism: antiferromagnetic, with no net moment. Spins are parallel out to 4.37 Å, and opposed in all of the Eu–Eu pairs at 5.89 Å and in none at 6.18 Å. The spins form alternating (001) layers, 5.0 Å apart. The moments within atomic spheres, whose radii are about 0.4 of each atom's shortest bond and so grow with it, are Eu ±6.68 μB.", "This is the lowest state found from four collinear starts. On the structure relaxed from parallel spins, rougher runs with fewer k-points give the states these energies in meV per Eu, by the share of Eu–Eu pairs that are opposed: this order (none at 4.37 Å and all at 5.89 Å), −6.3; half at 4.37 Å and half at 5.89 Å, −5.9; all at 4.37 Å and half at 5.89 Å, −5.7; parallel, 0. With the full k-points, and relaxed only where that promised a gain, this state lies 6.6 meV per Eu below parallel spins. Relaxing this order promised next to no gain, so its structure is the one to which the parallel start relaxed.", "Band gap (revPBE+D3): none, so it is a metal. The density of states at the Fermi level, averaged over about 0.1 eV, is 0.51 per eV per atom."]}, "run_times": {"this_calculation": ["revPBE+D3 single point, 10 runs (spin-polarised): from 6 s (5 atoms, 5×5×5 k-mesh) to 51 s (10 atoms, 486 k-points) on 4 vCPUs (Intel Xeon), summing to 3.5 min.", "revPBE+D3 relaxation (5 atoms, 400 k-points, spin-polarised, 6 steps): 23 s on 4 vCPUs (Intel Xeon).", "revPBE+D3 single point with band energies (10 atoms, 486 k-points, bands at 126 k-points, spin-polarised): 41 s on 16 vCPUs (Intel Xeon).", "s-dftd3, D3 dispersion energies at several volumes (5 atoms): 1 s on 4 vCPUs (AMD EPYC).", "Together these used 26 vCPU-minutes."]}}